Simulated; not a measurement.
{"formula": "Sc3HfBi4", "space_group": "Cmmm", "property": "orbital make-up of the electronic states", "method": {"name": "r²SCAN+rVV10, with Löwdin's projections of the states", "program": "our DFT code", "known_error": "In our tests on 61 crystals, our DFT code and VASP agreed within 0.05 eV on a centre and 1 point on a share nine times in ten, but another choice of orbitals often changes a share by 10 to 60% of itself, and typically moves a centre by 0.1 eV, or by 0.3 for an early metal's d and 0.7 for a metal's p."}, "notes": ["Our DFT code projects the states on free atoms' orbitals, made orthogonal by Löwdin's method, and our own script averages over energy, so counts and shares are approximate.", "A shell's centre is the mean energy of the middle 80% of its filled states, over all its element's atoms, and its marks are the means around their 10% and 90% points. Its count includes its share of the bonds, so a formally empty shell has one too.", "Energies are from the Fermi level, and states are counted down to −17 eV. A shell may have gaps between its marks, so its centre is a mean and needn't be a level. Weight in a distant band can pull a mark far out, and the centre too.", "Densities of states are of both spins, and are converged to about 5%, except beside narrow peaks and in dips. Those at the Fermi level are averaged over about 0.1 eV, so beside a steep edge they take in its tail.", "The rest of the states lies in shells that aren't named, such as most elements' outer s, or in no orbital, as between the atoms. Most metals' empty p shells aren't projected on, so their neighbours' counts and shares take in part of that weight.", "The d shell of Sc is wide enough to take in part of the neighbours' states, so its weight in the filled states and at the Fermi level can be too high.", "These states are calculated without spin–orbit coupling, which would split Bi 6p and Hf 5d."], "structure": {"cell": {"a": 8.437, "b": 11.917, "c": 4.208}, "sites": [["Sc", "2a", 0, 0, 0], ["Sc", "4f", 0.25, 0.25, 0.5], ["Hf", "2b", 0.5, 0, 0], ["Bi", "4h", 0.2508, 0, 0.5], ["Bi", "4i", 0, 0.2505, 0]], "relaxed_in": "r²SCAN+rVV10", "starting_structure": "a calculated one from the Alexandria database"}, "values": {"filled_shells": {"Sc 3d": {"electrons_per_atom": 1.8, "centre_eV": -2.46, "lower_mark_eV": null, "upper_mark_eV": -0.7}, "Hf 5d": {"electrons_per_atom": 2.9, "centre_eV": null, "lower_mark_eV": null, "upper_mark_eV": -0.8}, "Bi 6s": {"electrons_per_atom": 1.7, "centre_eV": -11.57, "lower_mark_eV": -12.2, "upper_mark_eV": -10.3}, "Bi 6p": {"electrons_per_atom": 3.9, "centre_eV": -3.11, "lower_mark_eV": -4.8, "upper_mark_eV": -1.7}}, "states_at_the_fermi_level_per_eV_per_atom": 0.33, "mean_states_per_eV_per_atom_in_ranges_from_the_fermi_level": {"−1.5 to 0 eV": 0.21, "−0.3 to 0 eV": 0.27, "0 to 0.3 eV": 0.48, "0 to 1.5 eV": 1.32}, "shares_at_the_fermi_level_percent": {"Sc 3d": 52, "Hf 5d": 29, "Bi 6p": 13, "Bi 6s": 1, "the rest": 6}, "states_at_the_fermi_level_per_eV_per_atom_of_its_element": {"Sc 3d": 0.46, "Hf 5d": 0.78, "Bi 6s": 0.004, "Bi 6p": 0.085}}, "ground_state": {"method": "r²SCAN+rVV10", "program": "our DFT code", "energy_above_hull_meV_per_atom": 50, "magnetic_order": "none"}, "notes_on_the_results": {"notes": ["Part of Hf 5d lies far down, among the s bands, which pull its lower mark down to −7.8 eV, and can pull its centre too, which comes out at −2.88 eV, so neither is given as a value.", "Part of Sc 3d lies far down, among the s bands, which pull its lower mark down to −6.7 eV, so that isn't given as a value.", "Within 1.5 eV of the Fermi level the density of states, per eV and atom and averaged over about 0.1 eV, is highest (2.95) at +1.40 eV. Within 1.5 eV of the Fermi level it is lowest (0.13) at −0.70 eV."]}, "run_times": {"this_property": ["Our DFT code, r²SCAN+rVV10 single point with density of states (8 atoms, 225 k-points, 1,600-point k-mesh for the density of states): 31 s on 16 vCPUs (AMD EPYC)."]}}